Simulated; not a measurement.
{"formula": "C16H13Cl", "space_group": "P-1", "property": "relaxed structure and formation energy", "method": {"name": "r²SCAN+rVV10", "program": "dft", "known_error": "On molecular and organic crystals with hydrogen in our tests, none with a Hubbard U, it put 14 formation energies 0.1 eV per atom below their measured enthalpies, and made volumes 5% too small, on average. Its competing phases and elements may have used any of our builds. Put on one zero, their energies agreed within 0.13 meV per atom in nine of ten, but about one magnetic run in fifty ended in another state."}, "notes": ["The hull is built from a list of measured and predicted phases of these elements, in the same method. Most of those were relaxed by a learned potential and then loosely by DFT, which in a few left the potential's cell as it was.", "The formation energy leaves out zero-point energy, which matters with so much hydrogen.", "The cohesive energy is relative to free atoms, and not to free molecules.", "An organic compound can lie far above the hull and still keep, since its bonds change only over high barriers.", "The groups are judged by their atoms' distances, and leave out bonds to metals.", "A label such as C1 counts that element's sites, in the structure's order.", "The formation energy is relative to graphite, H₂ molecules and Cl₂ molecules.", "Our list of phases has no other structure of this formula, so none was compared.", "In a crystal of molecules, the gap in r²SCAN+rVV10 was typically 35 to 45% narrower than by G₀W₀ in our tests."], "values": {"formation_energy_eV_per_atom": 0.037, "energy_above_hull_meV_per_atom": 208, "cohesive_energy_eV_per_atom": 5.13, "band_gap_eV": 3.28, "gap_is_direct": false, "least_direct_gap_eV": 3.36, "density_g_per_cm3": 1.37, "volume_Å3_per_atom": 9.72, "magnetic_order": "none", "covalent_groups_of_non_metals_per_formula_unit": {"C16H13Cl": 1}, "dimensions_of_bonding": 0, "is_polar": false, "nearest_neighbours_Å": {"C–H": 1.08, "C–C": 1.33, "C–Cl": 1.74}, "neighbours": {"C1, C2, C3, C9, C10, C13, C14, C15 and C16": "1 H at 1.08 Å and 2 C at 1.39 to 1.40 Å (C–C–C 119 to 122°)", "C4 and C7": "2 H at 1.09 Å (115° apart) and 2 C at 1.45 to 1.54 Å (C–C–C 58°)", "C5, C6, C8 and C11": "3 C at 1.33 to 1.48 Å", "C12": "2 C at 1.39 and 1.40 Å (122° apart) and 1 Cl at 1.74 Å", "H1, H2, H3, H4, H5, H6, H7, H8, H9, H10, H11, H12 and H13": "1 C at 1.08 to 1.09 Å", "Cl": "1 C at 1.74 Å"}, "lowest_mixture_of_other_formulas": [{"formula": "CH4", "space_group": "I-43m", "share_of_atoms": 0.5, "formation_energy_eV_per_atom": -0.258, "structure_is_from": "the Materials Project"}, {"formula": "C", "share_of_atoms": 0.433}, {"formula": "HCl", "space_group": "Cmc2_1", "share_of_atoms": 0.067, "formation_energy_eV_per_atom": -0.632, "structure_is_from": "the Materials Project"}], "energy_above_that_mixture_meV_per_atom": 208}, "structure": {"cell": {"a": 7.405, "b": 8.354, "c": 9.59, "alpha": 99.93, "beta": 93.02, "gamma": 91.91}, "sites": [["C", "2i", -0.0005, 0.2718, 0.2623], ["C", "2i", 0.0428, 0.7981, 0.6217], ["C", "2i", 0.0893, 0.1939, 0.4851], ["C", "2i", 0.1218, 0.1682, 0.9061], ["C", "2i", 0.1745, 0.3327, 0.2477], ["C", "2i", 0.1807, 0.3231, 0.9938], ["C", "2i", 0.1861, 0.3144, 0.8414], ["C", "2i", 0.2142, 0.4095, 0.1237], ["C", "2i", 0.2651, 0.2508, 0.4727], ["C", "2i", 0.2748, 0.6798, 0.2815], ["C", "2i", 0.2797, 0.5815, 0.1477], ["C", "2i", 0.3058, 0.3165, 0.3541], ["C", "2i", 0.3306, 0.8431, 0.3031], ["C", "2i", 0.3443, 0.6528, 0.0369], ["C", "2i", 0.3928, 0.9126, 0.1918], ["C", "2i", 0.3992, 0.8159, 0.0586], ["H", "2i", -0.0218, 0.1343, 0.8938], ["H", "2i", 0.0568, 0.1426, 0.5775], ["H", "2i", 0.1037, 0.7189, 0.8203], ["H", "2i", 0.0852, 0.3765, 0.7869], ["H", "2i", 0.1798, 0.8447, 0.6143], ["H", "2i", 0.21, 0.0663, 0.9025], ["H", "2i", 0.2259, 0.6284, 0.3695], ["H", "2i", 0.3179, 0.3099, 0.7965], ["H", "2i", 0.3245, 0.9171, 0.4072], ["H", "2i", 0.3543, 0.5791, 0.9335], ["H", "2i", 0.3713, 0.2429, 0.553], ["H", "2i", 0.4353, 0.0402, 0.2094], ["H", "2i", 0.4497, 0.8663, 0.9706], ["Cl", "2i", 0.4683, 0.6281, 0.6633]], "relaxed_in": "r²SCAN+rVV10", "before_relaxation": {"source": "a measured one from the Crystallography Open Database", "space_group": "P-1", "cell": {"a": 7.673, "b": 8.574, "c": 9.724, "alpha": 99.41, "beta": 93.71, "gamma": 93.82}, "sites": [["C", "2i", 0.0096, 0.2806, 0.2665], ["C", "2i", 0.0318, 0.7882, 0.6193], ["C", "2i", 0.0945, 0.199, 0.4807], ["C", "2i", 0.1281, 0.1702, 0.9149], ["C", "2i", 0.1802, 0.3338, 0.2496], ["C", "2i", 0.1871, 0.3237, 0.9994], ["C", "2i", 0.1877, 0.3125, 0.8486], ["C", "2i", 0.2189, 0.4092, 0.1262], ["C", "2i", 0.2659, 0.2481, 0.4668], ["C", "2i", 0.2737, 0.6753, 0.2771], ["C", "2i", 0.2797, 0.5794, 0.1479], ["C", "2i", 0.3067, 0.3135, 0.351], ["C", "2i", 0.3255, 0.8353, 0.2967], ["C", "2i", 0.3419, 0.6515, 0.0407], ["C", "2i", 0.3818, 0.9036, 0.1878], ["C", "2i", 0.391, 0.8106, 0.0601], ["H", "2i", 0.003, 0.134, 0.898], ["H", "2i", 0.07, 0.15, 0.557], ["H", "2i", 0.075, 0.711, 0.8011], ["H", "2i", 0.099, 0.359, 0.803], ["H", "2i", 0.155, 0.816, 0.62], ["H", "2i", 0.203, 0.086, 0.912], ["H", "2i", 0.239, 0.63, 0.3507], ["H", "2i", 0.298, 0.312, 0.813], ["H", "2i", 0.33, 0.898, 0.39], ["H", "2i", 0.343, 0.589, 0.9553], ["H", "2i", 0.358, 0.239, 0.531], ["H", "2i", 0.415, 0.01, 0.208], ["H", "2i", 0.418, 0.852, 0.983], ["Cl", "2i", 0.4747, 0.6325, 0.6665]]}}, "measured": ["Measured at an unlisted temperature: a = 7.673 Å, b = 8.574 Å, c = 9.724 Å, α = 99.41°, β = 93.71° and γ = 93.82° (Shi et al., Chemical reviews, 2010; COD 1502650). The relaxed volume is 7.1% smaller. In the measured cell, the relaxed fractional coordinates put every atom but H within 0.12 Å of its measured place, and every H within 0.32 Å. A measured place of H is often rough, above all where it was found with X-rays, which hardly see H and put it too near the atom that it is bonded to."], "notes_on_the_results": {"notes": ["DFT reaches this structure both by itself and after a learned potential has taken the relaxation's first steps. No distortion of lower symmetry was looked for, except any that an order of spins or orbitals brings, so the crystal may be unstable against one.", "Its volume ends 7% smaller than in the measured structure from which it began. The calculation leaves out thermal and zero-point expansion.", "The strongest bonds, judged by their lengths, form separate C₁₆H₁₃Cl groups, and the shortest contact between those is H–H at 2.21 Å. Between atoms other than H it is C–C at 3.39 Å.", "No moments survive from a start with parallel spins.", "The band gap is indirect, from the zone-boundary point k = (0, 0.5, 0) to the zone-boundary point k = (0.5, 0, 0). The least direct gap lies at a point near k = (0.27, 0.15, −0.03). Here k is in the reciprocal axes of the conventional cell."]}, "run_times": {"relaxation_and_ground_state": ["The learned potential PET-MAD, first guess at the structure, which DFT may not use (60 atoms): 59 s on 4 vCPUs (AMD EPYC).", "r²SCAN+rVV10 single point, 2 runs (60 atoms, 18 k-points, spin-polarised): 8 s each on 16 vCPUs (AMD EPYC).", "r²SCAN+rVV10 relaxation, 4 runs (60 atoms): from 12 s (75 k-points, 2 steps) to 23 s (12 k-points, 12 steps) on 16 vCPUs, summing to 76 s.", "r²SCAN+rVV10 single point with band energies, 3 runs (60 atoms, 18 k-points): from 12 s (bands at 15 k-points) to 18 s (bands at 30 k-points) on 16 vCPUs, summing to 43 s.", "Together these used 40 vCPU-minutes."]}}